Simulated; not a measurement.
{"conductor": "CuAl2 (θ phase)", "boundary": "(101)[010] symmetric tilt boundary", "disorientation_deg": 77, "guest": "Ti in place of Al", "series": ["The resistance that guests add to the (101)[010] symmetric tilt boundary of CuAl2 (θ phase)", "The resistance that Ti adds to conductors' grain boundaries"], "method": "Landauer transmission at zero bias between two semi-infinite perfect crystals, from plane-wave PAW DFT in our DFT code, in r²SCAN, PBEsol and LAK (the meta-GGA of Lebeda, Aschebrock and Kümmel), all on one structure. The junction's potential comes from a slab of 81 atoms, with about 15 Å or more of each crystal, k-points that span 38 Å or more, a Gaussian smearing of 0.1 eV and no search for lower electronic states. Each crystal's potential comes from a bulk run of its own. The plane waves fade out smoothly around 450 eV in r²SCAN, 360 eV in PBEsol and 570 eV in LAK. The conductance per area, G, is averaged over the electrons' energies at 300 K, with the atoms at rest, and is summed over 1,410 inequivalent k-points in r²SCAN, which the program refined. With G₁ and G₂ the perfect crystals' ballistic conductances, the specific resistance is 1/G − (1/G₁ + 1/G₂)/2, a formula that takes the arriving electrons' directions to be randomised. 1 fΩ m² is 10⁻¹⁵ Ω m². Those sizes and methods are of the cell with 4.34 guests per nm². The clean boundary has the same cutoffs, in its own repeat.", "structure_found_by": "The clean boundary is flat, ordered and at 0 K. 2,770 trials on interatomic potentials, ranked by the learned potential PET-MAD, proposed its forms, at the crystal's own composition. r²SCAN relaxed the best in a periodic bicrystal, whose boundaries are about 13 Å apart, and this is the lowest that ended soundly, or the simplest that ties with it. It was then set between two perfect crystals at r²SCAN's lattice, which were held at the offset of that bicrystal's grains, and r²SCAN relaxed the 21 Å between them again, in a slab with about 7 Å or more of each. At 1.08 guests per nm², a learned potential proposed the guest's sites, r²SCAN relaxed 5 of them, and the lowest sound one was taken. Each denser cell starts from that site in a smaller repeat, with no new search, so it needn't be the lowest form at its coverage, and whether it would form wasn't calculated. Every cell was relaxed as a bicrystal with guests at one of its two boundaries, whose grains could part and slide, and then between perfect crystals as the clean one was. The guests are an ordered array, and not a random one. The dilute guest had no moment over 0.1 μB, so no cell has spin.", "tests": "On 15 ordered grain boundaries in 11 conductors, 25 Å of each crystal in the slab changed the resistance by at most 0.5%. Relaxing a region about 10 Å thicker around each of those boundaries changed its resistance by at most 2%. As a second code, SIESTA with TBtrans repeated 200 of our smaller ordered boundaries in PBEsol, on the same structures and by the same formula. Of those, 95 had a guest, and 183 were drawn at random. It gave no result on 2 more. Our DFT code's whole resistance differed from SIESTA's by a median 1.3%, and by at most 20%. In seven null tests, in which the guest was the host's own atom in a shaken supercell, the resistance came within 1.5% of the clean boundary's, and our margin for a real change is twice that. Without the refined run, what the guests add in the main method moved by a median 0.2% of the clean boundary's resistance, and by at most 3%, in 51 cells of 19 cases. A null test at copper's coherent twin was then 3.6% off, so without that run the margin is 7% at a boundary that reflects under a tenth.", "lab_check": "We found no usable measurement of what a known amount of an impurity adds to a boundary's resistance. On elemental metals' clean boundaries this method missed its lab check, as in earlier studies, since real polycrystals resisted up to several times as much.", "the_dilute_site": {"about": "In r²SCAN, PBEsol and RPBE, on r²SCAN's structures, scaled to each method's lattice, at a fixed length and at 0 K. A negative energy favours the boundary over the guest's lowest such site in the bulk. In 20 tests, twice the area moved such an energy by about 0.04 eV on average (3 to 6% of the mean size), and by 0.2 eV at most. The lab check above isn't of these energies.", "sort": "in place of Al", "distance_from_the_boundary's_plane_A": 1.45, "segregation_energy_eV": {"r²SCAN": -0.12, "PBEsol": -0.09, "RPBE": -0.14}}, "by_coverage": [{"guests_per_nm2": 1.08, "guests'_spacing_along_their_rows_and_between_those_A": [9.8, 9.5], "doubts": ["Some of these results are doubtful; see the notes after them."], "results": {"r²SCAN": {"specific_resistance_fOhm_m2": 0.808, "conductance_per_fOhm_m2": 0.5459, "perfect_crystal's_ballistic_conductance_per_fOhm_m2": 0.977, "percent_of_channels_reflected": 44.1, "program's_estimate_of_the_k_sum's_error_in_the_conductance_percent": 0.8}, "PBEsol": {"specific_resistance_fOhm_m2": 0.762, "conductance_per_fOhm_m2": 0.5715, "perfect_crystal's_ballistic_conductance_per_fOhm_m2": 1.01, "percent_of_channels_reflected": 43.5, "program's_estimate_of_the_k_sum's_error_in_the_conductance_percent": 0.7}, "LAK": {"specific_resistance_fOhm_m2": 0.823, "conductance_per_fOhm_m2": 0.5354, "perfect_crystal's_ballistic_conductance_per_fOhm_m2": 0.957, "percent_of_channels_reflected": 44.1, "program's_estimate_of_the_k_sum's_error_in_the_conductance_percent": 0.7}}, "clean_boundary's_specific_resistance_fOhm_m2": {"r²SCAN": 0.669, "PBEsol": 0.637, "LAK": 0.677}, "added_resistance_fOhm_m2": {"r²SCAN": 0.139, "PBEsol": 0.124, "LAK": 0.147}, "added_as_percent_of_the_clean": {"r²SCAN": 21, "PBEsol": 19, "LAK": 22}, "agreement": "All 3 methods with a value have it raise the resistance, by 19% to 22%.", "in_r²SCAN": {"guest's_neighbours_within_1.25_times_its_shortest_bonds_A": {"Cu": [2.72, 2.81, 2.82, 2.82], "Al": [2.78, 2.84, 2.84, 2.87, 2.9, 2.97, 3.01, 3.02, 3.13]}, "widening_over_the_clean_boundary_A": 0.01, "grains'_slide_from_the_start_A": 0.03, "largest_change_in_a_distance_under_3.5_A_from_the_start_A": 0.03, "guest's_Bader_charge_e": "left out, as the program doubted its basins"}, "notes_on_the_results": {"doubts": ["In r²SCAN and PBEsol and LAK this cell or the clean one lacks the second, refined self-consistent run, so their difference is less sure."]}}, {"guests_per_nm2": 4.34, "guests'_spacing_along_their_rows_and_between_those_A": [4.9, 4.7], "doubts": ["Some of these results are doubtful; see the notes after them."], "results": {"r²SCAN": {"specific_resistance_fOhm_m2": 1.33, "conductance_per_fOhm_m2": 0.4259, "perfect_crystal's_ballistic_conductance_per_fOhm_m2": 0.979, "percent_of_channels_reflected": 56.5, "program's_estimate_of_the_k_sum's_error_in_the_conductance_percent": 0.7}, "PBEsol": {"specific_resistance_fOhm_m2": 1.24, "conductance_per_fOhm_m2": 0.4486, "perfect_crystal's_ballistic_conductance_per_fOhm_m2": 1.01, "percent_of_channels_reflected": 55.6, "program's_estimate_of_the_k_sum's_error_in_the_conductance_percent": 0.7}, "LAK": {"specific_resistance_fOhm_m2": 1.35, "conductance_per_fOhm_m2": 0.4177, "perfect_crystal's_ballistic_conductance_per_fOhm_m2": 0.958, "percent_of_channels_reflected": 56.4, "program's_estimate_of_the_k_sum's_error_in_the_conductance_percent": 0.7}}, "clean_boundary's_specific_resistance_fOhm_m2": {"r²SCAN": 0.669, "PBEsol": 0.637, "LAK": 0.677}, "added_resistance_fOhm_m2": {"r²SCAN": 0.657, "PBEsol": 0.603, "LAK": 0.674}, "added_as_percent_of_the_clean": {"r²SCAN": 98, "PBEsol": 95, "LAK": 100}, "agreement": "All 3 methods with a value have it raise the resistance, by 95% to 100%.", "in_r²SCAN": {"guest's_neighbours_within_1.25_times_its_shortest_bonds_A": {"Cu": [2.7, 2.74, 2.74, 2.79], "Al": [2.82, 2.85, 2.85, 2.88, 2.89, 2.98, 3.01, 3.06, 3.19]}, "widening_over_the_clean_boundary_A": 0.03, "grains'_slide_from_the_start_A": 0.17, "largest_change_in_a_distance_under_3.5_A_from_the_start_A": 0.26, "guest's_Bader_charge_e": "left out, as the program doubted its basins"}, "notes_on_the_results": {"doubts": ["In r²SCAN and PBEsol and LAK this cell or the clean one lacks the second, refined self-consistent run, so their difference is less sure."]}}], "the_boundary": {"about": "In r²SCAN, for the clean boundary in the periodic bicrystal. A bond joins unlike atoms within 3.2 Å. An atom is disturbed if its neighbours lie, as a root mean square, over a tenth of the shortest bond from their places in either grain. So small an energy is sensitive to the k-points. ", "lattice_constants_A": [6.001, 6.001, 4.8], "energy_J_m2": 0.232, "excess_volume_A3_per_A2": 0.16, "repeat's_area_A2": 23.1, "the_boundary's_plane_is": "a mirror", "disturbed_atoms_per_nm2": 13.0, "net_bonds_missing_per_nm2": 0.0, "shortest_distances_A": {"bicrystal": {"Al–Al": 2.66, "Al–Cu": 2.4, "Cu–Cu": 2.41}, "bulk": {"Al–Al": 2.7, "Al–Cu": 2.56, "Cu–Cu": 2.4}}}, "structure_at_4.34_guests_per_nm2": {"guest's_place_among_the_atoms_between_counted_from_0": 14, "repeat_in_the_plane_A": [[3.0007, 3.8423, 0.0], [-3.0007, 3.8423, 0.0]], "lower_crystal": {"fills_the_heights_below_A": 2.9, "vectors_A": [[3.0007, 3.8423, 0.0], [-3.0007, 3.8423, 0.0], [0.0, 2.9978, 3.7484]], "atoms_A": [["Cu", 3.016, 5.437, 3.837], ["Cu", 3.016, 6.936, 5.711], ["Al", 6.973, 3.941, 3.497], ["Al", 2.061, 4.589, 6.051], ["Al", 3.972, 3.09, 4.177], ["Al", 5.062, 5.44, 5.371]]}, "atoms_between_A": [["Al", 0.978, 3.941, 3.488], ["Cu", 0.024, 1.593, 3.831], ["Al", -2.014, 3.099, 4.179], ["Al", -0.931, 5.429, 5.361], ["Cu", 0.038, 3.085, 5.703], ["Al", 2.083, 4.581, 6.058], ["Al", -2.009, 3.084, 7.253], ["Cu", 0.034, 4.585, 7.565], ["Al", 0.974, 2.21, 7.91], ["Al", 2.018, 4.564, 9.22], ["Cu", 0.019, 6.08, 9.458], ["Al", -0.933, 3.71, 9.776], ["Al", 0.921, 2.207, 10.939], ["Cu", -2.904, 3.738, 11.372], ["Ti", 0.623, 4.931, 11.829], ["Al", 1.93, 2.829, 13.314], ["Cu", -0.115, 1.38, 13.343], ["Al", -1.226, 3.566, 13.47], ["Al", 0.824, 5.06, 14.833], ["Cu", -0.039, 7.493, 15.327], ["Al", 0.88, 2.094, 15.671], ["Al", -1.01, 3.587, 16.794], ["Cu", -0.045, 5.919, 17.123], ["Al", 1.971, 4.438, 17.479], ["Al", 0.903, 2.089, 18.661], ["Cu", -0.066, 4.434, 19.003], ["Al", -2.098, 2.929, 19.339], ["Al", 1.985, 4.43, 20.525], ["Cu", -0.057, 2.938, 20.867], ["Al", -1.013, 5.288, 21.211], ["Al", -2.111, 2.948, 22.39], ["Cu", -0.07, 1.448, 22.739], ["Al", 0.886, 3.791, 23.081]], "upper_crystal": {"fills_the_heights_above_A": 23.669, "vectors_A": [[-3.0007, -3.8423, 0.0], [3.0007, -3.8423, 0.0], [0.0, -2.9978, 3.7484]], "atoms_A": [["Cu", 5.926, 2.949, 20.858], ["Cu", 5.926, 1.45, 22.732], ["Al", 1.97, 4.444, 20.518], ["Al", 6.882, 3.796, 23.073], ["Al", 4.97, 5.295, 21.198], ["Al", 3.881, 2.945, 22.392]]}}, "run_times": ["r²SCAN relaxation between two leads, in our DFT code (57 atoms): 10 s on one H200.", "r²SCAN relaxation of a bicrystal and its third vector, in our DFT code (168 atoms): 77 s on 32 vCPUs (AMD EPYC).", "r²SCAN relaxation of a bicrystal and its third vector, in our DFT code (168 atoms): 11 s on one H200.", "r²SCAN relaxation between two leads, in our DFT code, 2 runs (57 to 228 atoms): 54 to 180 s each on 32 vCPUs (AMD EPYC).", "r²SCAN transmission in our DFT code, 2 runs (81 to 324 atoms): 65 to 376 s each on one H100.", "PBEsol transmission in our DFT code, 2 runs (81 to 324 atoms): 57 to 290 s each on one H100.", "LAK transmission in our DFT code, 2 runs (81 to 324 atoms): 84 to 444 s each on one H100.", "r²SCAN transmission in our DFT code (81 atoms): 820 s on 32 vCPUs (Intel Xeon).", "PBEsol transmission in our DFT code (81 atoms): 2,052 s on 32 vCPUs (Intel Xeon).", "LAK transmission in our DFT code (81 atoms): 1,171 s on 32 vCPUs (AMD EPYC).", "r²SCAN relaxation of a bicrystal and its third vector, in our DFT code, 2 runs (42 atoms): 17 to 33 s each on 16 vCPUs (AMD EPYC)."]}